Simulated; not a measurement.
{"formula": "Ba2NbO4", "space_group": "I4/mmm", "property": "magnetic ground state among collinear orders", "method": {"name": "r²SCAN", "program": "dft", "known_error": "On oxides and halides that come out as metals without a U in our tests, it told rightly whether a magnet has a net moment or is an antiferromagnet in 25 of 44, and gave moments to 32 of 38 that have no magnetic order. Its competing phases and elements may have used one too. Put on one zero, their energies agreed within 0.13 meV per atom in nine of ten, but about one magnetic run in fifty ended in another state."}, "notes": ["The moments are spins alone, and a site's is that within a sphere whose radius is about 0.4 of its atom's shortest bond.", "Without a U, r²SCAN can turn an insulating oxide or halide with moments into a metal.", "r²SCAN can give a metal moments that are too large, or that the real one lacks, and can choose the wrong order."], "caution": "Some of these results are doubtful; see the notes after them.", "structure": {"cell": {"a": 4.094, "c": 13.45}, "sites": [["Ba", "4e", 0, 0, 0.3535], ["Nb", "2a", 0, 0, 0], ["O", "4c", 0, 0.5, 0], ["O", "4e", 0, 0, 0.1543]], "relaxed_in": "r²SCAN", "starting_structure": "a calculated one from the Alexandria database"}, "values": {"magnetic_order": "antiferromagnetic", "kind_of_order_is_decided_in_this_method": true, "net_moment_μB_per_formula_unit": 0.0, "site_moments_μB": {"Nb": [0.25, -0.25]}, "list_of_orders": [{"order": "the ground state's order (spins opposed in none of the Nb–Nb pairs at 4.09 Å and all at 7.32 Å)", "energy_meV_per_magnetic_atom": -11.8}, {"order": "parallel spins", "energy_meV_per_magnetic_atom": 0}, {"order": "spins opposed in half of the Nb–Nb pairs at 4.09 Å and half at 7.32 Å", "energy_meV_per_magnetic_atom": 6.3}, {"order": "no moments", "energy_meV_per_magnetic_atom": 34}]}, "ground_state": {"method": "r²SCAN", "program": "dft", "energy_above_hull_meV_per_atom": 6}, "notes_on_the_results": {"notes": ["By their coarse meshes of k-points, the list's energies can be several meV off.", "Spins are parallel out to 5.79 Å, and opposed in all of the Nb–Nb pairs at 7.32 Å and in none at 8.19 Å. The spins form alternating (001) layers, 6.7 Å apart. The pairs that O bridges at over 140° are Nb–O–Nb at 4.09 Å (180°), all parallel.", "This is the lowest state found from seven collinear starts. The list's distances and energies, per Nb, are from rougher runs with fewer k-points, on the structure relaxed from parallel spins. With the full k-points, and relaxed only where that promised a gain, this state lies 10.4 meV per Nb below parallel spins. Relaxing this order promised next to no gain, so its structure is the one to which the parallel start relaxed."]}}